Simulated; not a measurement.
{"formula": "BeAl2O4", "space_group": "Pnma", "property": "relaxed structure and ground state", "method": {"name": "revPBE", "program": "dft", "in_general": "The crystal is relaxed with density functional theory in a plane-wave PAW code, using revPBE, a GGA functional, with spin. DFT starts from a learned potential's guess (PET-MAD or PET-OMat) where that lies near the starting structure, and from the starting structure too where the guess goes far. A few collinear magnetic orders are tried wherever a moment survives, and the relaxation keeps the starting symmetry unless such an order lowers it. All this is at 0 K, for perfectly ordered crystals, without zero-point energy, spin–orbit coupling, a Hubbard U or long-range dispersion forces."}, "values": {"volume_Å3_per_atom": 8.52, "density_g_per_cm3": 3.53, "formation_energy_eV_per_atom": -2.761, "band_gap_eV": 5.99, "least_direct_gap_eV": 5.99, "magnetic_order": "none"}, "structure": {"cell": {"a": 9.559, "b": 5.561, "c": 4.489}, "sites": [["Be", "4c", 0.0924, 0.25, 0.4328], ["Al", "4a", 0, 0, 0], ["Al", "4c", 0.2728, 0.25, 0.9949], ["O", "4c", 0.0905, 0.25, 0.7868], ["O", "4c", 0.4335, 0.25, 0.241], ["O", "8d", 0.1629, 0.0162, 0.2577]], "relaxed_in": "revPBE", "starting_structure": "a measured one from the Crystallography Open Database", "before_relaxation": {"space_group": "Pnma", "cell": {"a": 9.396, "b": 5.471, "c": 4.424}, "sites": [["Be", "4c", 0.0929, 0.25, 0.4333], ["Al", "4a", 0, 0, 0], ["Al", "4c", 0.2731, 0.25, 0.9949], ["O", "4c", 0.0901, 0.25, 0.7874], ["O", "4c", 0.433, 0.25, 0.2422], ["O", "8d", 0.1631, 0.0154, 0.2568]]}}, "measured": ["Measured at 298 K: a = 9.396 Å, b = 5.471 Å and c = 4.424 Å (Hazen and Finger, Physics and Chemistry of Minerals, 1987; COD 9005861). The relaxed volume is 4.9% larger. In the measured cell, the relaxed fractional coordinates put every atom within 0.01 Å of its measured place."], "notes_on_the_results": {"notes": ["Relaxed BeAl₂O₄: space group Pnma, 28 atoms in the primitive cell, 8.52 Å³ per atom, 3.53 g/cm³", "Neighbours: Be has 4 O (1 at 1.59, 2 at 1.66 and 1 at 1.71 Å) [BeO₄ tetrahedron, angles 98 to 119°]. Al1 has 6 O (2 at 1.90, 2 at 1.92 and 2 at 1.94 Å) [AlO₆ octahedron, angles 83 to 97°]. Al2 has 6 O at 1.89 to 2.05 Å [AlO₆ octahedron, angles 79 to 101°]. O1 has 1 Be at 1.59 Å and 3 Al (2 at 1.90 and 1 at 1.98 Å). O2 has 1 Be at 1.71 Å and 3 Al (1 at 1.89 and 2 at 1.92 Å). O3 has 1 Be at 1.66 Å and 3 Al (1 at 1.92, 1 at 1.94 and 1 at 2.05 Å). The shortest Be–Al distance is 2.55 Å, Al–Al 2.78 Å and Be–Be 3.35 Å.", "Formation energy: −2.761 eV per atom, from hcp Be (space group P6_3/mmc), fcc Al (space group Fm-3m) and O₂ molecules.", "Magnetism: no moments survive from a start with parallel spins.", "Band gap (revPBE): 5.99 eV, direct, at Γ."]}, "run_times": {"this_calculation": ["revPBE single point, 2 runs (28 atoms): 10 s (168 k-points) and 36 s (48 k-points, spin-polarised) on 4 vCPUs (Intel Xeon).", "revPBE relaxation (28 atoms, 48 k-points, 6 steps): 44 s on 4 vCPUs (Intel Xeon).", "revPBE single point with band energies (28 atoms, 40 k-points, bands at 70 k-points): 6 s on 16 vCPUs (Intel Xeon).", "revPBE single point with band energies (28 atoms, 40 k-points, bands at 5 k-points): 9 s on 4 vCPUs (Intel Xeon).", "Together these used 8.2 vCPU-minutes."]}}